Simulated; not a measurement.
{"series": "The residual resistivity of ZrN (rock salt) with Al on sites of Zr", "what_changes": "their number", "about": "These values are gathered from the members' own records, and the series may have further members that aren't given here. A pair of members is compared in the methods that have both. The methods disagree on it if two put it in opposite orders, each by more than any stated margin, and it's otherwise too close to tell if one is within that margin. Signs are counted likewise. A percentage is null where the mean size is within the margin. Agreement between methods doesn't show that they're right.", "quantities": [{"quantity": "the residual resistivity, in µΩ·cm", "methods_and_checks": ["The Kubo–Greenwood formula on plane-wave DFT in VASP, with our own extrapolation from an added scattering rate η to none, in three random supercells of about 200 sites, with their atoms at rest after relaxations by a learned potential and then PBEsol. The cells' scatter leaves a value unsure by several per cent or more, in all the methods alike, so close members' order is unsure. We didn't calculate whether a crystal would hold so much disorder. We compared about 680 of our results with about 3 defects for each 100 sites, in PBEsol, with the dilute limit by another method and program, which they needn't match exactly. In hosts with ample carriers, about 530 defects with no spin gave a median of 0.99 times that limit, with four fifths between 0.78 and 1.22 times, and all between 0.3 and 2.5. Another 70 weak scatterers, whose limit is under 5 µΩ·cm, gave 0.8 to 2.3 times, and 34 that were run with spin 0.2 to 1.9. In semimetals and other hosts with few carriers, 46 gave 0.1 to 3.3 times. That leaves out the cases that we call unresolved and ten whose guests lay in another place, and no larger amount was compared. The functionals share these errors, so their spread is no bound on them. This method narrowly passed its lab check on crystals. r²SCAN (or PBEsol, for three with moments) was off by a factor of 1.32 on average, where our limit for passing is 1.35, against the measured residual resistivities of 21 crystals with 2 to 26% of vacancies or solutes. It gave 0.6 to 1.3 times the measured value, but 3.5 times for one nitride whose perfect crystal is unstable. It put in the right order all ten pairs that differ only in amount, and whose measured values differ by over 20%. None had interstitials or exchanged atoms, and none was of NiAl, TiN, Ru, Mo, Rh or Ir."], "members": [{"member": "2.9 for each 100 of all its sites, which is 6% of its Zr sites", "r²SCAN": 12.6, "PBEsol": 12.3, "LDA": 12.3}, {"member": "5.8 for each 100 of all its sites, which is 12% of its Zr sites", "r²SCAN": 27.5, "PBEsol": 26.7, "LDA": 26.6}, {"member": "12.0 for each 100 of all its sites, which is 24% of its Zr sites", "r²SCAN": 77.1, "PBEsol": 72.3, "LDA": 72.5}], "agreement": {"margin": 2.0, "all methods": {"on_each_member's_sign": {"agree": 3, "disagree": 0}, "on_each_pair's_order": {"agree": 3, "disagree": 0}}, "PBEsol against r²SCAN": {"on_each_member's_sign": {"agree": 3, "disagree": 0}, "on_each_pair's_order": {"agree": 3, "disagree": 0}, "mean_difference": -1.97, "mean_absolute_difference_as_percent_of_the_mean_size": 5.0, "mean_absolute_difference_in_changes_between_members_as_percent_of_their_mean_size": 7.0}, "LDA against r²SCAN": {"on_each_member's_sign": {"agree": 3, "disagree": 0}, "on_each_pair's_order": {"agree": 3, "disagree": 0}, "mean_difference": -1.93, "mean_absolute_difference_as_percent_of_the_mean_size": 4.9, "mean_absolute_difference_in_changes_between_members_as_percent_of_their_mean_size": 6.7}}}]}